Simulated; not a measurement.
{"material": "NiAl(110) on SnO₂(100) (rutile structure)", "family": "metal films on ceramics with which they would react", "design": {"metal": "NiAl(110)", "substrate": "SnO2(100)"}, "interface": "NiAl(110) on SnO₂(100) (rutile structure)", "metal_structure": "caesium chloride", "model": "A clean film on a clean face, at 0 K. It is strained to a common cell with at least six of its atoms to a layer, and never to a smaller one or a multiple of that, even where the two lattices match, so it usually meets the face at many different sites. The work of adhesion is the work to part them, or twice the metal's surface energy if that is less. The contact angle follows from it by the Young–Dupré equation.", "method": "r²SCAN+rVV10 with PAW at 450 eV, in the DFT code. The learned potential PET-MAD searched for the face's reconstruction and the film's placing, and DFT relaxed the lowest that it found, with the ceramic's lower half held and the film's outer layers rigid. There is no dipole correction. Each material's crystal and surface energy, and an insulator's band edges, were calculated once beforehand, and aren't among this design's timed runs.", "check_against_measurements": {"summary": "This method failed its check. On 45 pairs that would react, changes in the work of adhesion were 1.3 J/m² from those of liquid drops, mostly read at second hand, where 0.45 was allowed and predicting none gives 0.94. Under half of the large changes had the right sign. The drops' works were divided by 0.78, for temperature. A real drop lies on the products of its reaction, while this film lies on the unreacted crystal. The angle was not scored, and the height and any barrier are unchecked.", "properties": {}}, "warnings": ["A barrier below about 1 eV may be no barrier at all, since r²SCAN's Fermi level stops near its own conduction edge, which lies up to 0.8 eV below HSE06's.", "The film is perfectly ordered, and none of its elements is let gather at a face. Its contact angle is only formal."], "caution": "Some of these results are doubtful; see the notes after them.", "work_of_adhesion_J_per_m2": 2.11, "work_to_part_J_per_m2": 2.11, "work_to_part_before_sides_relax_J_per_m2": 7.83, "work_to_part_by_PET_MAD_J_per_m2": 1.81, "given_back_as_sides_relax_J_per_m2": {"film": 0.48, "ceramic": 5.23}, "contact_angle_degrees": 87, "metal_surface_energy_J_per_m2": 2.0, "ceramic_surface_energy_mean_of_both_faces_J_per_m2": 1.69, "first_layer_above_highest_ceramic_atom_angstrom": 0.78, "first_layer_to_nearest_ceramic_atom": {"Al–O": {"least_angstrom": 1.8, "mean_angstrom": 1.8, "film_atoms": 4, "film_atoms_near_the_least": 4, "near_means_within_angstrom": 0.35}, "Al–Sn": {"least_angstrom": 2.88, "mean_angstrom": 3.08, "film_atoms": 4, "film_atoms_near_the_least": 3, "near_means_within_angstrom": 0.35}, "Ni–O": {"least_angstrom": 1.94, "mean_angstrom": 1.98, "film_atoms": 4, "film_atoms_near_the_least": 4, "near_means_within_angstrom": 0.35}, "Ni–Sn": {"least_angstrom": 2.64, "mean_angstrom": 2.76, "film_atoms": 4, "film_atoms_near_the_least": 4, "near_means_within_angstrom": 0.35}}, "in_the_top_angstrom_of_a_cell_of_the_bare_face": "1 O", "area_angstrom2": 45.5, "film_principal_strains": [0.0172, -0.0309], "angle_as_laid_between_film_shortest_in_plane_bond_and_face_shortest_repeat_degrees": 0.0, "k_mesh": [5, 3, 1], "electron_barrier_with_HSE06_edges_eV": -0.77, "ceramic_HSE06_gap_on_its_mesh_eV": 2.92, "barrier_range_over_the_middle_atoms_eV": 0.36, "barrier_definition": "The bulk's HSE06 conduction edge, lined up on the electrostatic potential at the slab's middle atoms, less the slab's r²SCAN+rVV10 Fermi level. The range is the span of those atoms' line-ups. That span is between single sites of a thin, relaxed slab, and isn't the mean's error. In 173 test designs the innermost atoms alone moved the mean by at most about 0.25 eV.", "bulk_HSE06_and_r2SCAN_edges_seconds_on_16_CPUs": 33, "crystals": ["NiAl is indexed in Pm-3m, with a = 2.857 Å, as DFT relaxed it. It started from the Crystallography Open Database's entry 9008802, which PET-MAD relaxed first."], "structure_relaxed_by_PET_MAD": {"cell_angstrom": [[-4.746, 3.197, 0.0], [-4.746, -6.395, 0.0], [0.0, 0.0, 27.821]], "elements": ["O", "O", "O", "Sn", "Sn", "Sn", "O", "O", "O", "O", "O", "O", "Sn", "Sn", "Sn", "O", "O", "O", "O", "O", "O", "Sn", "Sn", "Sn", "O", "O", "O", "O", "O", "O", "Sn", "Sn", "Sn", "O", "O", "O", "Al", "Al", "Al", "Al", "Ni", "Ni", "Ni", "Ni", "Al", "Al", "Al", "Al", "Ni", "Ni", "Ni", "Ni", "Al", "Al", "Al", "Al", "Ni", "Ni", "Ni", "Ni", "Al", "Al", "Al", "Al", "Ni", "Ni", "Ni", "Ni"], "positions_angstrom": [[-4.074, -4.796, 5.5], [-4.074, 1.599, 5.5], [-4.074, -1.598, 5.5], [-4.683, -3.197, 6.531], [-9.429, -3.197, 6.531], [-4.683, 0.0, 6.531], [-5.791, -1.598, 7.392], [-5.791, -4.796, 7.392], [-5.791, 1.599, 7.392], [-8.089, -3.197, 8.046], [-3.343, 0.0, 8.046], [-3.343, -3.197, 8.046], [-7.12, -1.599, 8.936], [-2.374, 1.599, 8.936], [-2.374, -1.599, 8.936], [-6.197, -3.197, 9.857], [-1.451, -0.0, 9.857], [-6.197, -0.0, 9.857], [-3.82, -4.772, 10.423], [-3.806, 1.602, 10.429], [-3.82, -1.627, 10.422], [-4.766, -3.198, 11.34], [-0.003, 0.023, 11.283], [-4.734, -0.025, 11.28], [-5.619, -1.588, 12.361], [-5.657, -4.788, 12.314], [-5.506, 1.577, 12.343], [-8.01, -3.128, 12.724], [-3.154, -0.073, 12.648], [-3.254, -3.2, 12.816], [-7.149, -1.603, 13.776], [-7.286, -4.809, 13.619], [-2.286, -1.6, 13.684], [-4.848, -3.269, 15.459], [-0.41, 0.317, 15.096], [-4.516, -0.469, 15.139], [-8.545, -3.315, 16.195], [-10.666, -6.425, 16.178], [-10.59, -1.542, 16.087], [-13.362, -5.008, 16.14], [-11.03, -4.16, 16.19], [-8.126, -0.957, 16.398], [-8.193, -5.585, 16.244], [-6.355, -2.388, 16.329], [-9.602, -4.874, 18.231], [-7.222, -1.68, 18.388], [-11.972, -3.275, 18.271], [-9.605, -0.079, 18.305], [-9.604, -2.445, 18.305], [-11.976, -5.628, 18.157], [-7.211, -4.116, 18.143], [-9.603, -7.305, 18.312], [-8.416, -3.28, 20.3], [-10.789, -6.477, 20.3], [-10.789, -1.681, 20.3], [-13.162, -4.878, 20.3], [-10.789, -4.079, 20.3], [-8.416, -0.882, 20.3], [-8.416, -5.678, 20.3], [-6.043, -2.48, 20.3], [-9.602, -4.879, 22.321], [-7.229, -1.681, 22.321], [-11.975, -3.28, 22.321], [-9.602, -0.082, 22.321], [-9.602, -2.48, 22.321], [-11.975, -5.678, 22.321], [-7.229, -4.079, 22.321], [-9.602, -7.277, 22.321]]}, "structure_relaxed_by_DFT": {"cell_angstrom": [[-4.746, 3.197, 0.0], [-4.746, -6.395, 0.0], [0.0, 0.0, 27.821]], "elements": ["O", "O", "O", "Sn", "Sn", "Sn", "O", "O", "O", "O", "O", "O", "Sn", "Sn", "Sn", "O", "O", "O", "O", "O", "O", "Sn", "Sn", "Sn", "O", "O", "O", "O", "O", "O", "Sn", "Sn", "Sn", "O", "O", "O", "Al", "Al", "Al", "Al", "Ni", "Ni", "Ni", "Ni", "Al", "Al", "Al", "Al", "Ni", "Ni", "Ni", "Ni", "Al", "Al", "Al", "Al", "Ni", "Ni", "Ni", "Ni", "Al", "Al", "Al", "Al", "Ni", "Ni", "Ni", "Ni"], "positions_angstrom": [[-4.074, -4.796, 5.5], [-4.074, 1.599, 5.5], [-4.074, -1.598, 5.5], [-4.683, -3.197, 6.531], [-9.429, -3.197, 6.531], [-4.683, 0.0, 6.531], [-5.791, -1.598, 7.392], [-5.791, -4.796, 7.392], [-5.791, 1.599, 7.392], [-8.089, -3.197, 8.046], [-3.343, 0.0, 8.046], [-3.343, -3.197, 8.046], [-7.12, -1.599, 8.936], [-2.374, 1.599, 8.936], [-2.374, -1.599, 8.936], [-6.197, -3.197, 9.857], [-1.451, 0.0, 9.857], [-6.197, 0.0, 9.857], [-3.826, -4.781, 10.395], [-3.819, 1.598, 10.397], [-3.826, -1.624, 10.397], [-4.758, -3.202, 11.335], [0.004, 0.014, 11.291], [-4.739, -0.024, 11.288], [-5.626, -1.597, 12.34], [-5.657, -4.795, 12.288], [-5.542, 1.581, 12.32], [-8.012, -3.149, 12.733], [-3.17, -0.058, 12.633], [-3.251, -3.222, 12.792], [-7.142, -1.615, 13.795], [-7.243, -4.82, 13.638], [-2.325, -1.606, 13.674], [-4.852, -3.26, 15.445], [-0.403, 0.346, 15.111], [-4.563, -0.462, 15.136], [-8.581, -3.296, 16.255], [-10.652, -6.425, 16.262], [-10.584, -1.545, 16.152], [-13.381, -4.981, 16.17], [-11.07, -4.17, 16.124], [-8.14, -0.935, 16.403], [-8.178, -5.571, 16.181], [-6.373, -2.388, 16.28], [-9.6, -4.859, 18.218], [-7.206, -1.674, 18.385], [-11.957, -3.262, 18.243], [-9.603, -0.064, 18.329], [-9.584, -2.419, 18.335], [-11.982, -5.619, 18.167], [-7.213, -4.104, 18.137], [-9.599, -7.296, 18.338], [-8.409, -3.268, 20.3], [-10.782, -6.465, 20.3], [-10.782, -1.669, 20.3], [-13.155, -4.867, 20.3], [-10.782, -4.067, 20.3], [-8.409, -0.87, 20.3], [-8.409, -5.666, 20.3], [-6.036, -2.469, 20.3], [-9.595, -4.867, 22.32], [-7.222, -1.669, 22.32], [-11.968, -3.268, 22.32], [-9.595, -0.07, 22.32], [-9.595, -2.468, 22.32], [-11.968, -5.666, 22.32], [-7.222, -4.067, 22.32], [-9.595, -7.265, 22.32]]}, "notes_on_the_results": {"known_limit": "The size of a negative barrier is unsure. Such a value says only that this method finds no barrier, with r²SCAN+rVV10's Fermi level above even HSE06's bulk conduction edge. Electrons can then enter the ceramic and bend its bands over 1 to 3 nm, so the value depends on the depth at which it's read, which here is the middle of a thin slab. On TiO₂ and titanates, and less so on NaTaO₃ and WO₃, a negative value may come more from the line-up than from bending, as it depends on which atoms place the edge. Which atoms place the edge correctly wasn't established.", "warnings": ["This interface has reacted: the film has pulled 3 O out of place, breaking each one's shortest bond to the ceramic. So these works are not those of an intact interface.", "The ceramic's top, from which the height is taken, is at its highest O, and 0.70 Å above the bare face's. Of the atoms in its outer 1 Å, 3 of 3 O have risen by 0.37 to 0.70 Å. The rest have kept their heights within 0.1 Å.", "Relaxed from where they part, the two sides would give 2.82 J/m². The work to part is less, since a side lies lower when it's relaxed as it was first made.", "By PET-MAD's energies of known phases, these two would react, by 0.72 eV an atom. This is their contact before any new phase has grown."]}, "run_times": ["search of a film's placings with PET-MAD (68 atoms): 113 s on 16 vCPUs (Intel Xeon).", "r²SCAN+rVV10 relaxation of a slab, 6 runs (32 to 68 atoms): 76 to 957 s each on 16 vCPUs (AMD EPYC, Intel Xeon).", "r²SCAN+rVV10 levels of a slab (68 atoms): 69 s on 16 vCPUs (AMD EPYC)."]}